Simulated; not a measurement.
{"formula": "Zr3Ti2Rh3", "space_group": "Immm", "property": "relaxed structure and formation energy", "method": {"name": "r²SCAN", "program": "dft", "known_error": "On alloys and other crystals with few anions or none in our tests, it missed measured formation enthalpies by 0.05 eV per atom and volumes by 1.5% on average. Its competing phases and elements may have used any of our builds. Put on one zero, their energies agreed within 0.13 meV per atom in nine of ten, but about one magnetic run in fifty ended in another state."}, "notes": ["A learned potential took the relaxation's first steps, and DFT finished it. No distortion of lower symmetry was looked for, except any that an order of spins or orbitals brings, so the crystal may be unstable against one.", "The hull is built from a list of measured and predicted phases of these elements, in the same method. Most of those were relaxed by a learned potential and then loosely by DFT, which in a few left the potential's cell as it was.", "In our tests the cohesive energies of 22 transition metals missed by 0.4 eV per atom on average, and a compound carries its elements' errors in proportion.", "The states at the Fermi level are averaged over about 0.1 eV.", "A label such as Zr1 counts that element's sites, in the structure's order.", "The formation energy is relative to ω-Zr (lower in r²SCAN than its usual form), ω-Ti (lower in r²SCAN than its usual form) and fcc Rh.", "Our list of phases has no other structure of this formula, so none was compared.", "r²SCAN can give a metal moments that are too large, or that the real one lacks, and can choose the wrong order."], "caution": "Some of these results are doubtful; see the notes after them.", "structure": {"cell": {"a": 3.367, "b": 4.466, "c": 18.617}, "sites": [["Zr", "2a", 0, 0, 0], ["Zr", "4j", 0.5, 0, 0.3753], ["Ti", "4i", 0, 0, 0.2419], ["Rh", "2c", 0.5, 0.5, 0], ["Rh", "4j", 0.5, 0, 0.1243]], "relaxed_in": "r²SCAN", "before_relaxation": {"source": "a calculated one from the Alexandria database", "space_group": "Immm", "cell": {"a": 3.32, "b": 4.566, "c": 18.676}, "sites": [["Zr", "2a", 0, 0, 0], ["Zr", "4j", 0.5, 0, 0.3748], ["Ti", "4i", 0, 0, 0.2418], ["Rh", "2c", 0.5, 0.5, 0], ["Rh", "4j", 0.5, 0, 0.1271]]}}, "values": {"formation_energy_eV_per_atom": -0.625, "energy_above_hull_meV_per_atom": 94, "cohesive_energy_eV_per_atom": 5.97, "band_gap_eV": 0.0, "states_at_fermi_level_per_eV_per_atom": 0.78, "unenhanced_sommerfeld_coefficient_mJ_per_K2_per_mol_of_atoms": 1.84, "density_g_per_cm3": 8.05, "volume_Å3_per_atom": 17.49, "magnetic_order": "ferromagnetic", "kind_of_order_is_decided_in_this_method": false, "net_moment_μB_per_formula_unit": 1.15, "dimensions_of_bonding": 3, "is_polar": false, "nearest_neighbours_Å": {"Ti–Rh": 2.76, "Zr–Rh": 2.8}, "neighbours": {"Zr1": "8 Rh (4 at 2.80 and 4 at 2.86 Å) and 6 Zr (4 at 3.22 and 2 at 3.37 Å)", "Zr2": "6 Rh (4 at 2.80 and 2 at 2.87 Å), 4 Ti (2 at 3.00 and 2 at 3.12 Å) and 4 Zr (2 at 3.22 and 2 at 3.37 Å)", "Ti": "2 Rh at 2.76 Å, 6 Ti (4 at 2.81 and 2 at 3.37 Å) and 4 Zr (2 at 3.00 and 2 at 3.12 Å) [2 more Rh at 3.35 Å]", "Rh1": "8 Zr (4 at 2.80 and 4 at 2.87 Å) and 4 Rh at 3.22 Å", "Rh2": "2 Ti at 2.76 Å, 6 Zr (4 at 2.80 and 2 at 2.86 Å) and 2 Rh at 3.22 Å"}, "lowest_mixture_of_other_formulas": [{"formula": "ZrTiRh", "space_group": "Imma", "share_of_atoms": 0.75, "formation_energy_eV_per_atom": -0.668, "structure_is_from": "Alexandria"}, {"formula": "ZrRh", "space_group": "Pnma", "share_of_atoms": 0.25, "formation_energy_eV_per_atom": -0.871, "structure_is_from": "the Materials Project"}], "energy_above_that_mixture_meV_per_atom": 94}, "notes_on_the_results": {"notes": ["The magnetic order is undecided, since the lowest states are too close to rank with confidence."]}, "run_times": {"relaxation_and_ground_state": ["The learned potential PET-MAD, first guess at the structure, which DFT may not use (8 atoms): 18 s on 4 vCPUs (AMD EPYC).", "r²SCAN single point, 6 runs (8 atoms): from 10 s (64 k-points, spin-polarised) to 47 s (480 k-points, spin-polarised, light settings) on 4 vCPUs (Intel Xeon), summing to 2.2 min.", "r²SCAN single point, 15 runs (spin-polarised): from 22 s (8 atoms, 640 k-points) to 2.9 min (32 atoms, 240 k-points) on 16 vCPUs, summing to 15 min.", "r²SCAN relaxation, 7 runs (spin-polarised): from 31 s (16 atoms, 144 k-points, 6 steps) to 3.6 min (16 atoms, 480 k-points, 6 steps) on 16 vCPUs, summing to 13 min.", "r²SCAN single point (8 atoms, 400 k-points, spin-polarised, light settings): 3.4 min on 4 vCPUs (Intel Xeon).", "r²SCAN single point (16 atoms, 196 k-points, spin-polarised, light settings): 1.8 min on 16 vCPUs (Intel Xeon).", "r²SCAN single point with band energies (8 atoms, 960 k-points, bands at 286 k-points, spin-polarised): 34 s on 16 vCPUs (Intel Xeon).", "Together these used 8.5 vCPU-hours."]}}